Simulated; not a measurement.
{"formula": "Cu2MnInSe4", "space_group": "I-42m", "property": "band gap", "method": {"name": "HSE06, without phonons or spin–orbit coupling", "program": "dft", "known_error": "In our tests HSE06 and r²SCAN disagreed on which magnets are half-metals, as on Co₂MnSi and Co₂FeSi, and we have no test of one spin's gap against measurement."}, "notes": ["HSE06 exaggerates a metal's splitting of the spins, and can make a half-metal of one that really has no such gap, or no moments.", "The calculation keeps the crystal's symmetry, so it could miss a gap that needs orbitals or charges to order, or atoms to pair.", "The remaining notes are on the crystal's structure and ground state.", "Without a U, r²SCAN can turn an insulating sulfide or selenide with moments into a metal, as r²SCAN did GaV₄S₈ in our tests, though most such metals had no gap in HSE06 either.", "r²SCAN can give a metal moments that are too large, or that the real one lacks, and can choose the wrong order."], "caution": "The crystal's structure or ground state is in some doubt; see the notes after the results.", "values": {"band_gap_eV": 0.0, "gap_of_one_spin_eV": 2.11}, "structure": {"cell": {"a": 5.727, "c": 11.41}, "sites": [["Cu", "4d", 0, 0.5, 0.25], ["Mn", "2a", 0, 0, 0], ["In", "2b", 0, 0, 0.5], ["Se", "8i", 0.2409, 0.2409, 0.1358]], "relaxed_in": "r²SCAN", "starting_structure": "a calculated one from the Alexandria database"}, "ground_state": {"method": "r²SCAN", "program": "dft", "energy_above_hull_meV_per_atom": 10, "band_gap_eV": 0.0, "magnetic_order": "ferromagnetic"}, "notes_on_the_results": {"notes": ["It is a half-metal in HSE06: the minority spin has a gap of 2.11 eV, with the Fermi level about 0.4 eV above the gap's lower edge.", "In r²SCAN it is a half-metal too.", "The remaining notes are on the crystal's structure and ground state.", "The Mn ions lie on a symmetry axis and, by a rough count from the net moment, may have their d level partly filled. Uniform strains that split it led to no clearly lower state, but no run started from a Jahn–Teller distortion that alternates from ion to ion. So r²SCAN could have missed a gap that needs such a distortion, or an order of the orbitals or charges."]}, "run_times": {"this_property": ["HSE06 single point with band energies, 2 runs (8 atoms, 75 k-points, bands at 9 k-points, spin-polarised): 5.1 to 5.3 min each on 16 vCPUs (AMD EPYC).", "PBEsol+U single point, 2 runs (8 atoms, 16 k-points, spin-polarised): 9 to 10 s each on 4 vCPUs (AMD EPYC).", "PBEsol+U search for the lowest filling of the orbitals (8 atoms, 16 k-points, spin-polarised, light settings): 6 s on 4 vCPUs (AMD EPYC).", "Together these used 2.8 vCPU-hours."]}}